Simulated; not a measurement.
{"formula": "RhSnF6", "space_group": "P-1", "property": "electric field gradients and quadrupole couplings", "method": {"name": "r²SCAN", "program": "dft", "known_error": "In our tests on 74 crystals, none a known magnet or with a U, 83 quadrupole couplings lay typically 10% from the measured ones, but small ones can be far off, and in four salts with nearly degenerate d orbitals Fe's Mössbauer splittings were mostly 1.6 to 3 times too large."}, "notes": ["The gradients are for atoms at rest. Vzz is the tensor's principal value of largest size. A site's number counts its element's sites in the structure's order.", "Spin–orbit coupling is left out, which can move the gradients at and beside Sn. In our tests it moved some heavy elements' by next to nothing, and Bi's in Bi₂Se₃ by over half.", "The gradients are those of the magnetic state, whose order, uneven filling of the orbitals or slight distortion can give a site a gradient or an asymmetry that the structure's symmetry forbids. Where it makes a site's atoms differ, the largest is given.", "The remaining notes are on the crystal's structure and ground state.", "The magnetic orders were compared without spin–orbit coupling, which is strong on Rh, and can change which is lowest.", "r²SCAN can choose the wrong magnetic order, or give one to a crystal that really has none."], "caution": "The crystal's structure or ground state is in some doubt; see the notes after the results.", "values": {"sites": {"Rh": {"Vzz_1e21_V_per_m2": -17.3, "asymmetry": 0.02}, "Sn": {"Vzz_1e21_V_per_m2": -10.4, "asymmetry": 0.08}, "F1": {"Vzz_1e21_V_per_m2": 15.3, "asymmetry": 0.38, "Vzz_axis": "at 21° to its shortest bond (to Sn)"}, "F2": {"Vzz_1e21_V_per_m2": 14.8, "asymmetry": 0.4, "Vzz_axis": "at 22° to its shortest bond (to Sn)"}, "F3": {"Vzz_1e21_V_per_m2": 14.6, "asymmetry": 0.19, "Vzz_axis": "towards a neighbouring Sn"}}}, "structure": {"cell": {"a": 5.062, "b": 5.143, "c": 5.526, "alpha": 64.27, "beta": 89.51, "gamma": 61.48}, "sites": [["Rh", "1a", 0, 0, 0], ["Sn", "1f", 0.5, 0, 0.5], ["F", "2i", 0.1121, 0.143, 0.2566], ["F", "2i", 0.2493, 0.1573, 0.7436], ["F", "2i", 0.4301, 0.45, 0.2736]], "relaxed_in": "r²SCAN", "starting_structure": "a calculated one from the Alexandria database"}, "ground_state": {"method": "r²SCAN", "program": "dft", "energy_above_hull_meV_per_atom": 53, "magnetic_order": "ferromagnetic", "kind_of_order_is_decided_in_this_method": false}, "notes_on_the_results": {"notes": ["By Löwdin's projections, F1's p orbital along the axis of Vzz holds 1.73 electrons, and the two across it 1.94 each on average; F2's p orbital along the axis of Vzz holds 1.73 electrons, and the two across it 1.94 each on average; F3's p orbital along the axis of Vzz holds 1.75 electrons, and the two across it 1.94 each on average. These counts move charge from anions to cations, so they compare only between sites with like neighbours, and to about 0.03 electron. In our tests such counts followed large changes of a gradient, but not always those of about 10%.", "The remaining notes are on the crystal's structure and ground state.", "The magnetic order is undecided, since the lowest states are too close to rank with confidence.", "The gap depends on the order: in r²SCAN and on the same k-points, another state, with opposed spins and no net moment, has a gap that is 0.20 eV wider.", "Without a U, the gap in r²SCAN of a compound with moments on an open d shell can be several times too narrow."]}, "run_times": {"this_property": ["r²SCAN single point with electric field gradients (8 atoms, 392 k-points, spin-polarised): 26 s on 16 vCPUs (AMD EPYC).", "r²SCAN single point (8 atoms, 392 k-points, spin-polarised): 28 s on 16 vCPUs (AMD EPYC).", "Together these used 14 vCPU-minutes."]}}